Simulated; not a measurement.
{"formula": "Ca4MgF10", "space_group": "I4/m", "property": "electric field gradients and quadrupole couplings", "method": {"name": "r²SCAN", "program": "dft", "known_error": "In our tests on 74 crystals, 83 quadrupole couplings of various elements lay typically 10% from the measured ones, and within 25% four times in five, though small ones can be far off."}, "notes": ["The gradients are for atoms at rest. Vzz is the tensor's principal value of largest size. A coupling is the size of eQVzz/h, for the isotope's tabulated quadrupole moment Q (Stone, IAEA, INDC(NDS)-0833, 2021). A site's number counts its element's sites in the structure's order.", "The remaining notes are on the crystal's structure and ground state.", "The gap of a halide in r²SCAN is typically 25 to 35% too narrow, by our tests."], "caution": "Some of these results are doubtful; see the notes after them.", "structure": {"cell": {"a": 8.444, "c": 5.347}, "sites": [["Ca", "8h", 0.2028, 0.3992, 0], ["Mg", "2a", 0, 0, 0], ["F", "4d", 0, 0.5, 0.25], ["F", "16i", 0.0969, 0.1913, 0.2391]], "relaxed_in": "r²SCAN", "starting_structure": "a calculated one from the Alexandria database"}, "values": {"sites": {"Ca": {"Vzz_1e21_V_per_m2": 0.54, "asymmetry": 0.8, "isotope": "43Ca", "quadrupole_coupling_size_MHz": 0.528, "highest_NQR_line_MHz": 0.105}, "Mg": {"Vzz_1e21_V_per_m2": 0.006, "asymmetry": 0.0, "Vzz_axis": "along c", "isotope": "25Mg", "quadrupole_coupling_size_MHz": 0.027, "highest_NQR_line_MHz": 0.008}, "F1": {"Vzz_1e21_V_per_m2": -0.38, "asymmetry": 0.0}, "F2": {"Vzz_1e21_V_per_m2": 1.78, "asymmetry": 0.18}}}, "ground_state": {"method": "r²SCAN", "program": "dft", "energy_above_hull_meV_per_atom": 55, "magnetic_order": "none"}, "notes_on_the_results": {"notes": ["Where the asymmetry is near 1, Vzz's sign and axis say little."]}, "run_times": {"this_property": ["r²SCAN single point with electric field gradients (15 atoms, 256 k-points): 11 s on 4 vCPUs (AMD EPYC)."]}}